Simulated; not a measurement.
{"formula": "Sc3SnN", "space_group": "Pm-3m", "property": "relaxed structure and formation energy", "method": {"name": "r²SCAN", "program": "dft", "known_error": "On compounds other than oxides and halides in our tests, it missed measured formation enthalpies by 0.06 eV per atom and volumes by 1.6% on average. Its competing phases and elements may have used one too. Put on one zero, their energies agreed within 0.13 meV per atom in nine of ten, but about one magnetic run in fifty ended in another state."}, "notes": ["A learned potential took the relaxation's first steps, and DFT finished it. No distortion of lower symmetry was looked for, except any that an order of spins or orbitals brings, so the crystal may be unstable against one.", "The values with spin–orbit coupling rest on a further run, with no atom moved. All the others leave it out.", "The hull is built from a list of measured and predicted phases of these elements, in the same method. Most of those were relaxed by a learned potential and then loosely by DFT, which in a few left the potential's cell as it was.", "In our tests the cohesive energies of 22 transition metals missed by 0.4 eV per atom on average, and a compound carries its elements' errors in proportion.", "The states at the Fermi level are averaged over about 0.1 eV.", "The formation energy is relative to hcp Sc (ferromagnetic in r²SCAN, unlike the real metal; the moments lower that metal by about 40 meV per Sc atom), grey Sn and N₂ molecules.", "Our list of phases has no other structure of this formula, so none was compared."], "structure": {"cell": {"a": 4.445}, "sites": [["Sc", "3c", 0, 0.5, 0.5], ["Sn", "1a", 0, 0, 0], ["N", "1b", 0.5, 0.5, 0.5]], "relaxed_in": "r²SCAN", "before_relaxation": {"source": "a calculated one, made by putting other elements into a structure from the Materials Project or the Crystallography Open Database and relaxing it with the learned potential PET-OMat", "space_group": "Pm-3m", "cell": {"a": 4.463}, "sites": [["Sc", "3c", 0, 0.5, 0.5], ["Sn", "1a", 0, 0, 0], ["N", "1b", 0.5, 0.5, 0.5]]}}, "values": {"formation_energy_eV_per_atom": -1.293, "energy_above_hull_meV_per_atom": 0, "cohesive_energy_eV_per_atom": 5.32, "band_gap_eV": 0.0, "states_at_fermi_level_per_eV_per_atom": 0.57, "unenhanced_sommerfeld_coefficient_mJ_per_K2_per_mol_of_atoms": 1.35, "density_g_per_cm3": 5.06, "volume_Å3_per_atom": 17.56, "magnetic_order": "none", "formation_energy_with_spin_orbit_eV_per_atom": -1.293, "band_gap_with_spin_orbit_eV": 0.0, "states_at_fermi_level_with_spin_orbit_per_eV_per_atom": 0.57, "dimensions_of_bonding": 3, "is_polar": false, "nearest_neighbours_Å": {"Sc–N": 2.22, "Sc–Sn": 3.14}, "neighbours": {"Sc": "2 N at 2.22 Å (180° apart), 8 Sc at 3.14 Å and 4 Sn at 3.14 Å", "Sn": "12 Sc at 3.14 Å [cuboctahedron]", "N": "6 Sc at 2.22 Å [NSc₆ octahedron]"}, "lowest_mixture_of_other_formulas": [{"formula": "Sc5Sn3", "space_group": "P6_3/mcm", "share_of_atoms": 0.48, "formation_energy_eV_per_atom": -0.753, "structure_is_from": "the Materials Project"}, {"formula": "Sc6N5", "space_group": "C2/m", "share_of_atoms": 0.44, "formation_energy_eV_per_atom": -2.002, "structure_is_from": "Alexandria"}, {"formula": "Sc3Sn", "space_group": "P6_3/mmc", "share_of_atoms": 0.08, "formation_energy_eV_per_atom": -0.509, "structure_is_from": "the Materials Project"}], "energy_above_that_mixture_meV_per_atom": -10}, "notes_on_the_results": {"notes": ["The relaxed crystal is itself among the listed phases, one from OQMD.", "No lower state came from starting with parallel or opposed spins."]}, "run_times": {"relaxation_and_ground_state": ["r²SCAN single point, 11 runs: from 6 s (5 atoms, 500 k-points, light settings) to 15 s (10 atoms, 216 k-points, spin-polarised, light settings) on 4 vCPUs (AMD EPYC), summing to 1.7 min.", "r²SCAN relaxation (5 atoms, 500 k-points, 4 steps): 9 s on 4 vCPUs (AMD EPYC).", "r²SCAN single point with band energies (5 atoms, 500 k-points, bands at 118 k-points): 9 s on 4 vCPUs (AMD EPYC).", "r²SCAN single point with density of states (5 atoms, 256 k-points, 2,048-point k-mesh for the density of states): 7 s on 4 vCPUs (AMD EPYC).", "r²SCAN+SOC single point with density of states (5 atoms, 256 k-points, 2,048-point k-mesh for the density of states): 6 s on 16 vCPUs (AMD EPYC).", "Together these used 10 vCPU-minutes."]}}